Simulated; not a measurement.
{"formula": "Pb3TiO6", "space_group": "Cmc2_1", "property": "orbital make-up of the electronic states", "method": {"name": "r²SCAN, with Löwdin's projections of the states", "program": "our DFT code", "known_error": "In our tests on 61 crystals, our DFT code and VASP agreed within 0.05 eV on a centre and 1 point on a share nine times in ten, but another choice of orbitals often changes a share by 10 to 60% of itself, and typically moves a centre by 0.1 eV, or by 0.3 for an early metal's d and 0.7 for a metal's p."}, "notes": ["Our DFT code projects the states on free atoms' orbitals, made orthogonal by Löwdin's method, and our own script averages over energy, so counts and shares are approximate.", "A shell's centre is the mean energy of the middle 80% of its filled states, over all its element's atoms, and its marks are the means around their 10% and 90% points. Its count includes its share of the bonds, so a formally empty shell has one too.", "What a shell has below the lowest energy that is counted, as in the 2s bands of N, O and F, is left out, so its count can be short.", "Energies are from the valence-band top, and states are counted down to −12 eV, or −17 for Pb 6s. A shell may have gaps between its marks, so its centre is a mean and needn't be a level. Weight in a distant band can pull a mark far out, and the centre too.", "The shares of the highest filled and the lowest empty state are means over any states that are degenerate with them. Those within 0.3 eV can differ, since a flatter band nearby can outweigh that state.", "The rest of the states lies in shells that aren't named, such as most elements' outer s, or in no orbital, as between the atoms. Most metals' empty p shells aren't projected on, so their neighbours' counts and shares take in part of that weight.", "These states are calculated without spin–orbit coupling, which would split Pb 6p.", "The remaining notes are on the crystal's structure and ground state.", "The gap in r²SCAN is typically 20 to 30% too narrow, by our tests."], "structure": {"cell": {"a": 9.422, "b": 12.106, "c": 5.428}, "sites": [["Pb", "4a", 0, 0.092, 0], ["Pb", "8b", 0.1904, 0.3976, 0.0466], ["Ti", "4a", 0, 0.2729, 0.5668], ["O", "4a", 0, 0.234, 0.2396], ["O", "4a", 0, 0.4166, 0.5878], ["O", "8b", 0.1464, 0.0172, 0.2752], ["O", "8b", 0.1466, 0.2148, 0.7567]], "relaxed_in": "r²SCAN", "starting_structure": "a calculated one from the Alexandria database"}, "values": {"filled_shells": {"Pb 6s": {"electrons_per_atom": 1.5, "centre_eV": -5.97, "lower_mark_eV": -7.9, "upper_mark_eV": -0.6}, "Pb 6p": {"electrons_per_atom": 0.9, "centre_eV": -3.29, "lower_mark_eV": -4.7, "upper_mark_eV": -1.4}, "Ti 3d": {"electrons_per_atom": 2.1, "centre_eV": -2.82, "lower_mark_eV": -4.7, "upper_mark_eV": -1.4}, "O 2p": {"electrons_per_atom": 4.9, "centre_eV": -2.38, "lower_mark_eV": -4.9, "upper_mark_eV": -0.9}}, "shares_within_0.3_eV_of_the_valence_band_top_percent": {"O 2p": 68, "Pb 6s": 23, "Pb 6p": 5, "Ti 3d": 3, "the rest": 2}, "shares_within_0.3_eV_of_the_conduction_band_bottom_percent": {"O 2p": 44, "Pb 6s": 32, "Pb 6p": 9, "Ti 3d": 6, "the rest": 9}, "shares_of_the_highest_filled_state_percent": {"O 2p": 67, "Pb 6s": 25, "Pb 6p": 3, "Ti 3d": 3, "the rest": 2}, "shares_of_the_lowest_empty_state_percent": {"O 2p": 40, "Pb 6s": 28, "Pb 6p": 16, "Ti 3d": 2, "the rest": 13}}, "ground_state": {"method": "r²SCAN", "program": "our DFT code", "energy_above_hull_meV_per_atom": 105, "magnetic_order": "none"}, "run_times": {"this_property": ["Our DFT code, r²SCAN single point with density of states (20 atoms, 80 k-points, 640-point k-mesh for the density of states): 49 s on 16 vCPUs (AMD EPYC)."]}}